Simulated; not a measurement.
{"formula": "AgAlTe0.75S1.25", "space_group": "I-42d", "property": "random alloy", "of": {"alloy": "AgAl(Te1-xSx)2", "x": 0.625}, "method": {"name": "r²SCAN+rVV10 on a special quasirandom cell of 96 atoms, at 0 K and without the entropy of mixing; the gap is HSE06's without spin–orbit coupling, self-consistent on one k-point, plus what a dense mesh adds in the end members, and with degenerate band edges averaged", "program": "The DFT code, and icet 4.0 for the arrangement", "known_error": "In our tests on 14 alloys of tetrahedral semiconductors, the gap (with spin–orbit coupling, where that was calculated) was on average 0.2 eV narrower than the measured one (mostly at low temperature)."}, "notes": ["The distances are means over each shared site's 4 nearest atoms.", "The formation energy is relative to fcc Ag, fcc Al, orthorhombic S₈ and trigonal Te."], "caution": "Some of these results are doubtful; see the notes after them.", "values": {"band_gap_eV": 2.13, "band_gap_with_spin_orbit_eV": 2.08, "gap_type": null, "bowing_at_this_x_eV": null, "end_members_gaps_in_this_structure_eV": {"AgAlTe2": 2.12, "AgAlS2": 3.19}, "mixing_energy_meV_per_atom": 38.4, "interaction_parameter_eV_per_shared_site": 0.328, "formation_energy_eV_per_atom": -0.673, "density_g_per_cm3": 4.67, "volume_Å3_per_atom": 24.08, "volume_above_vegards_law_percent": -0.4, "mean_nearest_neighbour_distances_Å": {"Ag–Te": 2.77, "Ag–S": 2.59, "Al–Te": 2.59, "Al–S": 2.28}}, "structure": {"cell": {"a": 5.95, "c": 10.88}, "sites": [["Ag", "4a", 0, 0, 0], ["Al", "4b", 0, 0, 0.5], [{"Te": 0.375, "S": 0.625}, "8d", 0.2851, 0.25, 0.125]], "relaxed_in": "r²SCAN+rVV10", "starting_structure": "one between the relaxed AgAlTe2 and AgAlS2, both begun in the structure of AgAlTe2, which is a measured one from the Crystallography Open Database"}, "ground_state": {"method": "r²SCAN+rVV10", "program": "dft", "energy_above_hull_meV_per_atom": 75}, "notes_on_the_results": {"notes": ["The valence top has only 23% of its weight at Γ, unlike an end member's, so the gap counts as neither direct nor indirect. It may be narrower in a larger cell.", "The gap with spin–orbit coupling is HSE06's, less the 0.05 eV that the coupling takes from r²SCAN+rVV10's gap in this cell.", "The bowing has no value, since a band edge is unlike the end members'. Taken as they stand, the gaps would give 2.83 eV.", "Among measured and predicted phases the hull is of Al2S3 (I4_1/amd), Ag2Te (P2_1/c) and AgAlTe2 (I-42d), and lies 37 meV per atom below the end members in this structure, from which the mixing energy is taken.", "The structure is the supercell's average, in AgAlTe2's symmetry, and the atoms lie up to 0.54 Å from its sites. A learned potential took the relaxation's first steps, and DFT finished it."]}, "run_times": {"this_property": ["r²SCAN+rVV10 single point, 3 runs (8 atoms): from 4 s (3×3×3 k-mesh) to 10 s (36 k-points, spin-polarised) on 4 vCPUs (AMD EPYC), summing to 22 s.", "r²SCAN+rVV10 relaxation (8 atoms, 36 k-points, 5 steps): 13 s on 4 vCPUs (Intel Xeon).", "r²SCAN+rVV10 single point with band energies, 2 runs (8 atoms, 36 k-points): 5 s (bands at 3 k-points) and 12 s (bands at 49 k-points) on 4 vCPUs (AMD EPYC).", "r²SCAN+rVV10+SOC single point with band energies (8 atoms, 3×3×3 k-mesh, bands at 8 k-points): 13 s on 4 vCPUs (AMD EPYC).", "r²SCAN+rVV10+SOC single point with band energies (8 atoms, 3×3×3 k-mesh, with a search for the band edges over many further k-points): 25 s on 16 vCPUs (Intel Xeon).", "The learned potential PET-MAD, first guess at the structure, which DFT may not use (8 atoms): 15 s on 4 vCPUs (AMD EPYC).", "r²SCAN+rVV10 single point, 4 runs (8 atoms): from 8 s (245 k-points) to 29 s (96 k-points) on 4 vCPUs (Intel Xeon), summing to 73 s.", "r²SCAN+rVV10 relaxation (8 atoms, 75 k-points, 5 steps): 20 s on 4 vCPUs (Intel Xeon).", "r²SCAN+rVV10 relaxation (96 atoms, 2×2×2 k-mesh, 5 steps): 3.4 min on 16 vCPUs (Intel Xeon).", "r²SCAN+rVV10 single point with band energies, 4 runs (8 atoms): from 6 s (75 k-points, bands at 25 k-points) to 17 s (12 k-points, bands at 5 k-points) on 4 vCPUs (Intel Xeon), summing to 42 s.", "r²SCAN+rVV10 single point with band energies (96 atoms, 1 k-point, bands at 13 k-points): 2.9 min on 16 vCPUs (Intel Xeon).", "The learned potential PET-MAD, relaxations of the shaken end members, with the choice of their supercell (96 atoms): 33 s on 4 vCPUs (Intel Xeon).", "HSE06 single point with band energies, 4 runs (8 atoms, bands at 5 k-points): from 23 s (12 k-points) to 50 s (75 k-points) on 16 vCPUs (Intel Xeon), summing to 2.2 min.", "icet and the learned potential PET-MAD, search for a special quasirandom structure, and its relaxation to start DFT from (96 atoms): 48 s on 4 vCPUs (Intel Xeon).", "r²SCAN+rVV10+SOC single point with band energies, 2 runs (8 atoms, 12 k-points, bands at 5 k-points): 28 to 56 s each on 4 vCPUs (Intel Xeon).", "r²SCAN+rVV10+SOC single point with band energies (96 atoms, 1 k-point, bands at 1 k-point): 84 s on 16 vCPUs (Intel Xeon).", "HSE06 single point with unfolded bands (96 atoms, 1 k-point, bands at 3 k-points): 24 min on 32 vCPUs (Intel Xeon).", "Together these used 16 vCPU-hours.", "Of these, the runs added for a random alloy's supercell (methods run: r²SCAN+rVV10, a learned potential, HSE06, r²SCAN+rVV10+SOC) used 16 vCPU-hours.", "A calculation may also rest on runs that weren't added for it.", "Its runs, timed or not, include those on its pure end members."]}}